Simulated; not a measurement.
{"formula": "Ni5AuGa4", "space_group": "P4/mmm", "property": "orbital make-up of the electronic states", "method": {"name": "r²SCAN, with Löwdin's projections of the states", "program": "our DFT code", "known_error": "In our tests on 61 crystals, our DFT code and VASP agreed within 0.05 eV on a centre and 1 point on a share nine times in ten, but another choice of orbitals often changes a share by 10 to 60% of itself, and typically moves a centre by 0.1 eV, or by 0.3 for an early metal's d and 0.7 for a metal's p."}, "notes": ["Our DFT code projects the states on free atoms' orbitals, made orthogonal by Löwdin's method, and our own script averages over energy, so counts and shares are approximate.", "A shell's centre is the mean energy of the middle 80% of its filled states, over all its element's atoms, and its marks are the means around their 10% and 90% points. Its count includes its share of the bonds, so a formally empty shell has one too.", "Energies are from the Fermi level, and states are counted down to −12 eV, or −17 for Ga 4s and Ga 4p. A shell may have gaps between its marks, so its centre is a mean and needn't be a level. Weight in a distant band can pull a mark far out, and the centre too.", "Densities of states are of both spins, and are converged to about 5%, except beside narrow peaks and in dips. Those at the Fermi level are averaged over about 0.1 eV, so beside a steep edge they take in its tail.", "The rest of the states lies in shells that aren't named, such as most elements' outer s, or in no orbital, as between the atoms. Most metals' empty p shells aren't projected on, so their neighbours' counts and shares take in part of that weight.", "These states are calculated without spin–orbit coupling, which would split Au 5d."], "values": {"filled_shells": {"Ni 3d": {"electrons_per_atom": 8.9, "centre_eV": -2.0, "lower_mark_eV": -3.9, "upper_mark_eV": -0.8}, "Au 5d": {"electrons_per_atom": 9.7, "centre_eV": -4.7, "lower_mark_eV": -6.2, "upper_mark_eV": -2.0}, "Ga 4s": {"electrons_per_atom": 1.1, "centre_eV": -7.82, "lower_mark_eV": -10.9, "upper_mark_eV": -4.1}, "Ga 4p": {"electrons_per_atom": 2.4, "centre_eV": -4.74, "lower_mark_eV": -9.2, "upper_mark_eV": -1.4}}, "states_at_the_fermi_level_per_eV_per_atom": 0.45, "mean_states_per_eV_per_atom_in_ranges_from_the_fermi_level": {"−1.5 to 0 eV": 1.0, "−0.3 to 0 eV": 0.51, "0 to 0.3 eV": 0.41, "0 to 1.5 eV": 0.3}, "shares_at_the_fermi_level_percent": {"Ni 3d": 62, "Ga 4p": 22, "Ga 4s": 4, "Au 5d": 2, "the rest": 10}, "states_at_the_fermi_level_per_eV_per_atom_of_its_element": {"Ni 3d": 0.57, "Au 5d": 0.11, "Ga 4s": 0.046, "Ga 4p": 0.25}}, "structure": {"cell": {"a": 2.881, "c": 14.835}, "sites": [["Ni", "1a", 0, 0, 0], ["Ni", "2g", 0, 0, 0.1928], ["Ni", "2g", 0, 0, 0.3808], ["Au", "1d", 0.5, 0.5, 0.5], ["Ga", "2h", 0.5, 0.5, 0.0968], ["Ga", "2h", 0.5, 0.5, 0.2919]], "relaxed_in": "r²SCAN", "starting_structure": "a calculated one from the Alexandria database"}, "ground_state": {"method": "r²SCAN", "program": "our DFT code", "energy_above_hull_meV_per_atom": 54, "magnetic_order": "none"}, "notes_on_the_results": {"notes": ["Within 1.5 eV of the Fermi level the density of states, per eV and atom and averaged over about 0.1 eV, is highest (1.77) at the lower end of that range. Within 1.5 eV of the Fermi level it is lowest (0.21) at +1.45 eV."]}, "run_times": {"this_property": ["Our DFT code, r²SCAN single point with density of states (10 atoms, 432 k-points, 2,645-point k-mesh for the density of states): 12 s on 16 vCPUs (AMD EPYC)."]}}